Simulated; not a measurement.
{"reaction": "MoOCl3 + H2 → Mo(O)HCl2 + HCl", "what": "Exchange of Cl in trichlorooxomolybdenum with H2, in the gas", "about": "Each species is calculated as one uncharged molecule in vacuum, in its lowest form found, whatever its form in a real solid, liquid or vapour. Molecules are chosen to fill series, and some have never been made.", "series": ["Exchange of X in Mo(O)X3 with H2, in the gas", "Exchange of Cl in MoOCl3 with a co-reactant, in the gas"], "method": {"program": "The DFT code, in Gaussian basis sets, with all electrons and scalar relativity (X2C).", "structures": "Shapes, conformers and spins were searched with the learned potential OrbMol-v2. The lowest few of each spin were then relaxed in PBE0-D3(BJ), which also gave the harmonic vibrations. That used x2c-TZVPPall on C and H, and the energies' basis on other atoms.", "energies": "Single points on those structures, each with a search for lower electronic states, in x2c-TZVPPall (quadruple zeta from K on) with added diffuse functions, and with no counterpoise correction. Open shells are unrestricted, and so is a singlet where that lowers it. Each species has the spin that is lowest in ωB97M-V, which is the main method. ωB97M(2) is a double hybrid. Its second-order term can fail badly for a partly filled d shell, above all in the first row.", "CCSD(T)": "On restricted Hartree–Fock orbitals, in x2c-TZVPPall, plus MP2's change on going to x2c-QZVPPall with added diffuse functions. Hf to Hg instead have cc-pwCVTZ-PP and cc-pwCVQZ-PP, with core potentials. The valence is correlated, with any shells just under it, and the rest is frozen. It isn't extrapolated to a complete basis.", "thermal_terms": "An ideal gas at 1 bar, of rigid rotors with PBE0-D3(BJ)'s unscaled harmonic vibrations. The entropy of modes under about 100 cm⁻¹ is damped by Grimme's formula. Only one conformer counts, so entropies and free energies of floppy molecules are rough. All the methods share these terms, and the spin–orbit shift.", "charges_and_bond_orders": "Intrinsic charges and spin populations come from the DFT code's own form of intrinsic atomic orbitals, and bond orders are Wiberg–Mayer indices in similar orbitals.", "spin_orbit_coupling": "Its shift is that of self-consistent two-component PBE0, in a triple-zeta basis with spin–orbit core potentials on heavy atoms. A light degenerate radical has its first-order lowering instead, and a free F, Cl or Br atom has its hydride's shift plus that lowering (an atom's from the DFT code's built-in PBE atom)."}, "check_against_measurements": "This reaction counts as unchecked, as the check had too few cases like it. On 30 measured exchange enthalpies (nearly all the mean, per ligand, of replacing all of a centre's halides, methyls or hydrides with HF or water), ωB97M-V is off by a mean of 5 kJ/mol (11%), and passes the marks that were set beforehand.", "check_of_the_search": "Of 139 random reactions that were searched again, with 2.5 times the effort and other random starts, 0 of 263 species and 2 of 32 saddles came out over 4 kJ/mol lower. The largest fall in a barrier was 41 kJ/mol (13%). The reaction enthalpies moved by a mean of 0.1 kJ/mol (0.04%). That leaves out 1 whose repeat hadn't ended.", "products_less_reactants": {"enthalpy_at_298_K_kJ_per_mol": {"ωB97M-V": 72.6, "PBE0-D3(BJ)": 79.7, "r²SCAN-D4": 93.6, "ωB97M(2)": 81.0, "CCSD(T)": 71.7}, "agreement": "The 5 values agree on its sign. They span 22 kJ/mol, or 30% of ωB97M-V's.", "its_parts_kJ_per_mol": {"ωB97M-V electronic energy": 69.5, "spin–orbit shift": 0.2, "PBE0-D3(BJ) zero-point energy": 6.4, "heating to 298 K": -3.5}, "PBE0-D3(BJ)_entropy_at_298_K_J_per_mol_K": 24, "ωB97M-V_Gibbs_energy_at_1_bar_kJ_per_mol": {"298 K": 65, "500 K": 60, "700 K": 55}, "D3(BJ)_dispersion's_part_of_PBE0's_value_kJ_per_mol": 5.2}, "barrier": {"path": "One step, in the reactant's spin, in which one molecule of the co-reactant binds to the centre, and passes a hydrogen to the leaving ligand's donor atom. No other mechanism was searched, and one may be faster.", "search": "It's the lowest found in 16 tries with the learned potential OrbMol-v2, refined in PBE0-D3(BJ). It was followed downhill to both sides in PBE0-D3(BJ) too.", "check_against_measurements": "This kind of step is unchecked, as the check had no such case. A check on 9 measured activation energies (of β-hydride elimination from alkyls of B, Al and Ga, and of the decay of SiH4, Si2H6 and GeH4) missed its marks, as only 5 gave a saddle in PBE0. With ωB97M-V added for such saddles, 9 of the same cases give one, and ωB97M-V is off by a mean of 10 kJ/mol (6.3%), and most on Si2H6, whose saddle lies under its products. Its changes between like molecules are 83% off, and too few are clear for a verdict.", "from_the_separate_reactants_to_the_saddle_without_tunnelling": {"enthalpy_at_298_K_kJ_per_mol": {"ωB97M-V": 95.9, "PBE0-D3(BJ)": 91.9, "r²SCAN-D4": 101.5, "ωB97M(2)": 100.6, "CCSD(T)": 97.5}, "agreement": "The 5 values agree on its sign. They span 10 kJ/mol, or 10% of ωB97M-V's.", "its_parts_kJ_per_mol": {"ωB97M-V electronic energy": 94.2, "spin–orbit shift": 0.2, "PBE0-D3(BJ) zero-point energy": 8.7, "heating to 298 K": -7.2}, "PBE0-D3(BJ)_entropy_at_298_K_J_per_mol_K": -117, "ωB97M-V_Gibbs_energy_at_1_bar_kJ_per_mol": {"298 K": 131, "500 K": 155, "700 K": 179}, "D3(BJ)_dispersion's_part_of_PBE0's_value_kJ_per_mol": -4.6}, "saddle_in_PBE0-D3(BJ)": {"imaginary_wavenumber_cm⁻¹": 352, "breaking": [{"bond": "H–H", "length_Å": 1.455, "order": 0.13}, {"bond": "Mo–Cl", "length_Å": 2.624, "order": 0.33}], "forming": [{"bond": "Cl–H", "length_Å": 1.351, "order": 0.74}, {"bond": "Mo–H", "length_Å": 1.744, "order": 0.63}], "moving_hydrogen's_intrinsic_charge_e": 0.23, "centre's_intrinsic_charge_e": 1.26, "atoms_Å": "Mo 0.000 0.000 0.000; O -0.128 -1.368 -0.890; Cl -2.475 0.311 0.815; Cl 0.555 -0.185 2.214; Cl 1.954 0.937 -0.651; H -0.740 1.290 -0.912; H -1.992 1.041 -0.215"}}, "rates": {"method": "Transition-state theory for this one path, with no tunnelling or recrossing, for a free precursor molecule in 100 Pa of the co-reactant. It's capped where the step or its reverse would outrun the collisions of hard spheres 5 Å across. It's the forward rate alone, in the high-pressure limit, so a small molecule at a reactor's pressure can be far slower, and a surface far faster. The rates aren't checked against measurements, and an error of 10 kJ/mol changes one 8-fold at 300 °C. The methods share their entropies, whose error can be tenfold too, and isn't in the spread.", "200 °C": {"log10_of_the_rate_per_s": {"ωB97M-V": -6.7, "PBE0-D3(BJ)": -6.3, "r²SCAN-D4": -7.3, "ωB97M(2)": -7.2, "CCSD(T)": -6.9}, "spread_across_methods_in_powers_of_ten": 1.1, "in_ωB97M-V": {"set_by": "the saddle", "ΔH_kJ_per_mol": 94, "log10_of_the_prefactor_of_exp(−ΔH/RT)_per_s": 3.6}}, "300 °C": {"log10_of_the_rate_per_s": {"ωB97M-V": -4.8, "PBE0-D3(BJ)": -4.5, "r²SCAN-D4": -5.3, "ωB97M(2)": -5.2, "CCSD(T)": -5.0}, "spread_across_methods_in_powers_of_ten": 0.9, "in_ωB97M-V": {"set_by": "the saddle", "ΔH_kJ_per_mol": 93, "log10_of_the_prefactor_of_exp(−ΔH/RT)_per_s": 3.7}}, "400 °C": {"log10_of_the_rate_per_s": {"ωB97M-V": -3.5, "PBE0-D3(BJ)": -3.2, "r²SCAN-D4": -3.9, "ωB97M(2)": -3.8, "CCSD(T)": -3.6}, "spread_across_methods_in_powers_of_ten": 0.7, "in_ωB97M-V": {"set_by": "the saddle", "ΔH_kJ_per_mol": 92, "log10_of_the_prefactor_of_exp(−ΔH/RT)_per_s": 3.7}}}, "species": [{"species": "MoOCl3", "name": "trichlorooxomolybdenum", "formula": "Cl3MoO", "spin": "doublet", "⟨S²⟩_in_ωB97M-V": 0.755, "starts_relaxed": {"by the learned potential": 16, "by DFT, until clearly higher": 5}, "in_PBE0-D3(BJ)": {"bonds_to_the_centre": [{"ligand": "O", "count": 1, "distances_Å": {"Mo–O": 1.642}, "bond_order": 2.01, "relaxed_force_constant_N_per_m": 916, "ligand's_intrinsic_charge_e": -0.41}, {"ligand": "Cl", "count": 3, "distances_Å": {"Mo–Cl": 2.248}, "bond_order": 0.91, "relaxed_force_constant_N_per_m": 267, "ligand's_intrinsic_charge_e": -0.33}], "angles_degrees": {"Cl–Mo–Cl": [103, 114], "Cl–Mo–O": [104, 115]}, "centre's_charge_e": {"intrinsic": 1.36, "Bader": 2.18}, "centre's_intrinsic_spin_population": 0.85, "dipole_moment_D": 0.84, "highest_filled_level_eV": -7.22, "orbital_gap_eV": 2.99, "zero_point_energy_kJ_per_mol": 18.0, "entropy_at_298_K_J_per_mol_K": 374, "strongest_harmonic_infrared_bands_[cm⁻¹,km/mol]": [[146, 5], [235, 2], [406, 17], [435, 208], [1075, 168]], "atoms_Å": "Mo 0.000 0.000 0.000; O -0.150 -1.288 -1.007; Cl -1.936 0.853 0.760; Cl 0.921 -0.864 1.856; Cl 1.513 1.541 -0.625"}}, {"species": "H2", "name": "hydrogen", "formula": "H2", "smiles": "[H][H]", "spin": "singlet"}, {"species": "Mo(O)HCl2", "name": "dichlorohydridooxomolybdenum", "formula": "HCl2MoO", "spin": "doublet", "⟨S²⟩_in_ωB97M-V": 0.756, "starts_relaxed": {"by the learned potential": 16, "by DFT, until clearly higher": 5}, "in_PBE0-D3(BJ)": {"bonds_to_the_centre": [{"ligand": "O", "count": 1, "distances_Å": {"Mo–O": 1.64}, "bond_order": 2.07, "relaxed_force_constant_N_per_m": 931, "ligand's_intrinsic_charge_e": -0.41}, {"ligand": "H", "count": 1, "distances_Å": {"Mo–H": 1.664}, "bond_order": 0.87, "relaxed_force_constant_N_per_m": 237, "ligand's_intrinsic_charge_e": -0.11}, {"ligand": "Cl", "count": 2, "distances_Å": {"Mo–Cl": 2.252}, "bond_order": 0.88, "relaxed_force_constant_N_per_m": 265, "ligand's_intrinsic_charge_e": -0.36}], "angles_degrees": {"Cl–Mo–Cl": [120], "Cl–Mo–H": [97], "Cl–Mo–O": [118], "H–Mo–O": [97]}, "centre's_charge_e": {"intrinsic": 1.23, "Bader": 2.02}, "centre's_intrinsic_spin_population": 0.97, "dipole_moment_D": 0.45, "highest_filled_level_eV": -7.47, "orbital_gap_eV": 3.9, "zero_point_energy_kJ_per_mol": 32.9, "entropy_at_298_K_J_per_mol_K": 342, "strongest_harmonic_infrared_bands_[cm⁻¹,km/mol]": [[149, 8], [401, 22], [454, 151], [1086, 171], [2021, 37]], "atoms_Å": "Mo 0.000 0.000 0.000; O 0.855 -1.080 -0.891; H 0.960 1.319 -0.329; Cl 0.280 -0.017 2.235; Cl -1.909 0.814 -0.874"}}, {"species": "HCl", "name": "hydrogen chloride", "formula": "HCl", "smiles": "Cl", "spin": "singlet"}], "run_times": ["search over shapes, conformers and spins, with the learned potential OrbMol-v2, 4 runs (2 to 5 atoms): 9 to 18 s each on 4 vCPUs (AMD EPYC).", "PBE0-D3(BJ) relaxations and vibrations, in the DFT code, 4 runs (2 to 5 atoms): 3 to 941 s each on 4 vCPUs (AMD EPYC).", "single points in four functionals, with PBE0's charges and bond orders, in the DFT code, 5 runs (2 to 7 atoms): 8 to 81 s each on 4 vCPUs (AMD EPYC).", "PBE0 single points without and with spin–orbit coupling, in the DFT code, 5 runs (2 to 7 atoms): 3 to 54 s each on 4 vCPUs (AMD EPYC).", "CCSD(T) in a triple-zeta basis, and MP2 in a quadruple-zeta one, in the DFT code, 2 runs (5 atoms): 93 to 286 s each on 8 vCPUs (AMD EPYC).", "CCSD(T) in a triple-zeta basis, and MP2 in a quadruple-zeta one, in the DFT code, 2 runs (2 atoms): 3 s each on 4 vCPUs (AMD EPYC).", "search for the saddle point, with the learned potential OrbMol-v2 (7 atoms): 93 s on 4 vCPUs (AMD EPYC).", "PBE0-D3(BJ) saddle search and vibrations, in the DFT code (7 atoms): 730 s on 4 vCPUs (AMD EPYC).", "CCSD(T) in a triple-zeta basis, and MP2 in a quadruple-zeta one, in the DFT code (7 atoms): 165 s on 16 vCPUs (AMD EPYC)."]}